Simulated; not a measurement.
{"formula": "MgAl2O4", "space_group": "Fd-3m", "property": "a dopant's or impurity's charge states, levels and formation energy", "of": {"defect": "Pt on Mg's site"}, "series": ["Guests on Mg's site in MgAl2O4 (Fd-3m)", "Pt on Mg's site in different crystals"], "results": {"r²SCAN": {"method": {"name": "r²SCAN supercell at one k-point, searched from several starting structures in PBEsol, corrected for its size, and set against HSE06's band edges, with the energies of the states that are stable or nearly so from a larger supercell of 182 atoms", "program": "VASP 6.6.1 for the supercells and the alignment of the band edges, and our DFT code for the host's permittivities, gap in HSE06 and competing phases, with our own scripts for the search, the relaxations and the size correction", "known_error": "As it's run here, against 33 measured levels of 4d and 5d metals on a site (21 in Si or Ge), this method was 0.18 eV off on average, or 14% of the gap (35% at worst), and mostly too high, where guessing mid-gap is 26% off. Any that it didn't find in the gap (5) count as at its edge. That passed our mark. The tests of the method as it's run here weren't blind: the calculation, and our rules for which values count, were refined after results on those cases had been seen, though nothing was fitted to them. Formation energies were checked only for 8 interstitial 3d metals in Si, and were 0.43 eV (16%) from measured ones on average, and mostly too low.", "formation_energies": "They are VASP's, all lowered by 0.11 eV, which is our DFT code's difference from it on single points at a charge of 0, each with its own elements. That is because VASP's PAW files here are lighter. At a charge of +3 the shifted energy still lies about 0.16 eV above our DFT code's."}, "values": {"host_band_gap_in_HSE06_eV": 7.18, "stable_charges": [3, 2, 1, 0, -1, -2], "transition_levels": [{"charges": "+3/+2", "above_valence_band_eV": 0.84, "below_conduction_band_eV": 6.34}, {"charges": "+2/+1", "above_valence_band_eV": 1.2, "below_conduction_band_eV": 5.98}, {"charges": "+1/0", "above_valence_band_eV": 3.11, "below_conduction_band_eV": 4.07}, {"charges": "0/-1", "above_valence_band_eV": 4.55, "below_conduction_band_eV": 2.63}, {"charges": "-1/-2", "above_valence_band_eV": 4.94, "below_conduction_band_eV": 2.24}], "formation_energy_with_fermi_level_at_valence_band_top_eV": {"+4": -1.2, "+3": -1.5, "+2": -0.66, "+1": 0.54, "0": 3.65, "-1": 8.2, "-2": 13.15}, "formation_energy_with_fermi_level_in_mid_gap_eV": 3.65, "growth_for_these_energies": {"favours_the_defect": "most", "chemical_potentials_from_elements_at_0_K_eV": {"Pt": 0.0, "Mg": -5.14}, "in_equilibrium_with": ["O₂ gas at 1000 K and 1 bar", "solid PtAlO₂ from Alexandria", "solid Al₂O₃ from the Materials Project"]}, "unpaired_electrons": {"+3": 1, "+2": 2, "+1": 3, "0": 2, "-1": 1, "-2": 0}, "capture_of_a_carrier": {"charge_before": 1, "captures": "electron", "zero_phonon_line_eV": 4.07, "relaxation_energy_eV": 1.03, "mean_phonon_energy_meV": 86, "huang_rhys_factor": 12.0, "classical_barrier_to_nonradiative_capture_eV": 2.24, "emission_peak_if_radiative_eV": 3.04, "emission_width_at_300_K_eV": 0.73}}, "bader_charges": {"method": "Bader's partition of r²SCAN's density in our DFT code, on VASP's structures and spins, in units of e. They are usually much smaller than formal charges.", "by_the_cell's_charge": {"+3": {"guest": 1.72, "atom_that_it_replaces": 1.75, "nearest_neighbours": [{"element": "O", "count": 6, "mean_charge": -1.35, "in_the_perfect_crystal": -1.73}]}, "+2": {"guest": 1.45, "atom_that_it_replaces": 1.75, "nearest_neighbours": [{"element": "O", "count": 4, "mean_charge": -1.32, "in_the_perfect_crystal": -1.73}]}, "+1": {"guest": 1.24, "atom_that_it_replaces": 1.75, "nearest_neighbours": [{"element": "O", "count": 4, "mean_charge": -1.44, "in_the_perfect_crystal": -1.73}]}, "0": {"guest": 0.89, "atom_that_it_replaces": 1.75, "nearest_neighbours": [{"element": "O", "count": 4, "mean_charge": -1.54, "in_the_perfect_crystal": -1.73}]}, "−1": {"guest": 0.36, "atom_that_it_replaces": 1.75, "nearest_neighbours": [{"element": "O", "count": 3, "mean_charge": -1.58, "in_the_perfect_crystal": -1.73}]}, "−2": {"guest": -0.32, "atom_that_it_replaces": 1.75, "nearest_neighbours": [{"element": "O", "count": 2, "mean_charge": -1.55, "in_the_perfect_crystal": -1.73}]}}}, "second_code": {"method": "Our DFT code repeated the stable states in r²SCAN as single points on VASP's structures and spins, with its own PAW files and its own energies of the elements. It then searched each for a lower electronic state, with the spin free and the atoms held. The structures, the band edges, any change in a larger supercell and any hydrogen-like estimate are taken from the first calculation, so those aren't checked.", "levels_above_valence_band": {"(+3/+2)": {"VASP_eV": 0.84, "dft_eV": 0.93, "difference_as_percent_of_the_gap": 1.3}, "(+2/+1)": {"VASP_eV": 1.2, "dft_eV": 1.25, "difference_as_percent_of_the_gap": 0.8}, "(+1/0)": {"VASP_eV": 3.11, "dft_eV": 3.13, "difference_as_percent_of_the_gap": 0.2}, "(0/−1)": {"VASP_eV": 4.55, "dft_eV": 4.54, "difference_as_percent_of_the_gap": -0.2}, "(−1/−2)": {"VASP_eV": 4.94, "dft_eV": 4.92, "difference_as_percent_of_the_gap": -0.3}}, "formation_energy_from_the_elements_in_mid_gap": {"VASP_eV": 8.9, "dft_eV": 8.79, "difference_as_percent": -1.2}, "search_by_charge": {"+3": "It found no state more than 0.05 eV lower.", "+2": "It found no state more than 0.05 eV lower.", "+1": "It found no state more than 0.05 eV lower.", "0": "It found no state more than 0.05 eV lower.", "−1": "It found no state more than 0.05 eV lower.", "−2": "It found no state more than 0.05 eV lower."}}, "g0w0": {"method": "Our DFT code ran G₀W₀ from r²SCAN, without spin–orbit coupling, on the host's own cell, with a k-mesh of 3×3×3, and on the defect's closed shells, with the supercell's 84 sites and one k-point. A closed shell's quasiparticle gives the level with the atoms held, and our own code corrects that for the cell's size, taking its charge as a point. VASP's energy of the relaxation that follows is added where an electron leaves, and subtracted where one arrives. A level that takes several electrons at once is the mean of its steps. These levels weren't converged in the cell's size or checked against measurements, and a d or f level can depend strongly on the functional from which G₀W₀ starts.", "host's_gap_eV": 8.76, "levels": {"(−1/−2)": {"r²SCAN's_level_as_percent_of_HSE06's_gap": 69, "G₀W₀'s_level_above_its_valence_band_eV": 5.61, "as_percent_of_its_gap": 64, "steps": [{"from_charge": -2, "to_charge": -1, "G₀W₀'s_level_with_the_atoms_held_eV": 4.17, "change_in_a_larger_supercell_eV": 0.22}]}}}}, "HSE06": {"method": {"name": "HSE06 supercell at one k-point, with the atoms relaxed from where r²SCAN left them after a search in PBEsol, and also from where the other hybrid did, and corrected for its size, with r²SCAN's changes of energy in a larger supercell of 182 atoms", "program": "Our DFT code, after the semilocal runs in VASP 6.6.1, with our own scripts for the search, the relaxations and the size correction", "known_error": "As it's run here, against 33 measured levels of 4d and 5d metals on a site (21 in Si or Ge), this method was 0.12 eV off on average, or 10% of the gap (32% at worst), and mostly too high, where guessing mid-gap is 26% off. Any that it didn't find in the gap (6) count as at its edge. That passed our mark. The tests of the method as it's run here weren't blind: the calculation, and our rules for which values count, were refined after results on those cases had been seen, though nothing was fitted to them."}, "values": {"host_band_gap_eV": 7.18, "stable_charges": [3, 2, 1, 0, -1, -2], "transition_levels": [{"charges": "+3/+2", "above_valence_band_eV": 0.66, "below_conduction_band_eV": 6.52}, {"charges": "+2/+1", "above_valence_band_eV": 0.94, "below_conduction_band_eV": 6.25}, {"charges": "+1/0", "above_valence_band_eV": 2.9, "below_conduction_band_eV": 4.28}, {"charges": "0/-1", "above_valence_band_eV": 4.41, "below_conduction_band_eV": 2.77}, {"charges": "-1/-2", "above_valence_band_eV": 4.93, "below_conduction_band_eV": 2.25}], "capture_of_a_carrier": {"charge_before": 1, "captures": "electron", "zero_phonon_line_eV": 4.28, "relaxation_energy_eV": 1.07, "mean_phonon_energy_meV": 90, "huang_rhys_factor": 12.0, "classical_barrier_to_nonradiative_capture_eV": 2.4, "emission_peak_if_radiative_eV": 3.21, "emission_width_at_300_K_eV": 0.75}}}, "DD-RSH-CAM": {"method": {"name": "DD-RSH-CAM supercell at one k-point, with the atoms relaxed from where r²SCAN left them after a search in PBEsol, and corrected for its size, with r²SCAN's changes of energy in a larger supercell of 182 atoms", "program": "Our DFT code, after the semilocal runs in VASP 6.6.1, with our own scripts for the search, the relaxations and the size correction", "known_error": "As it's run here, against 31 measured levels of 4d and 5d metals on a site (21 in Si or Ge), this method was 0.17 eV off on average, or 13% of the gap (32% at worst), and mostly too high, where guessing mid-gap is 25% off. Any that it didn't find in the gap (6) count as at its edge. That passed our mark. It gave no value for 2 more. The tests of the method as it's run here weren't blind: the calculation, and our rules for which values count, were refined after results on those cases had been seen, though nothing was fitted to them."}, "values": {"host_band_gap_eV": 9.23, "stable_charges": [4, 3, 1, 0, -1, -2], "further_charges_may_be_stable": true, "transition_levels": [{"charges": "+4/+3", "above_valence_band_eV": 0.84, "below_conduction_band_eV": 8.4}, {"charges": "+3/+1", "above_valence_band_eV": 1.74, "below_conduction_band_eV": 7.5}, {"charges": "+1/0", "above_valence_band_eV": 4.14, "below_conduction_band_eV": 5.1}, {"charges": "0/-1", "above_valence_band_eV": 5.93, "below_conduction_band_eV": 3.31}, {"charges": "-1/-2", "above_valence_band_eV": 6.59, "below_conduction_band_eV": 2.65}], "capture_of_a_carrier": {"charge_before": 1, "captures": "electron", "zero_phonon_line_eV": 5.1, "relaxation_energy_eV": 1.17, "mean_phonon_energy_meV": 93, "huang_rhys_factor": 12.6, "classical_barrier_to_nonradiative_capture_eV": 3.29, "emission_peak_if_radiative_eV": 3.92, "emission_width_at_300_K_eV": 0.8}}}}, "formation_energy_from_the_elements_in_mid_gap": {"about": "The guest comes from its element at 0 K, and any atom that it replaces returns to its own, so no compound limits their chemical potentials. The Fermi level is in the middle of HSE06's gap, and each method has its own lowest charge there. The elements have r²SCAN's structures and magnetic orders in each method, but for weak moments and moves worth under 0.05 eV, and any change that r²SCAN found in a larger supercell is added in each. Unless it's noted otherwise, the r²SCAN and rev-vdW-DF2 values are VASP's, shifted by our DFT code's difference from it on single points in r²SCAN. The HSE06 value comes from the same code and supercells as its levels, with no dispersion forces. The rev-vdW-DF2 value comes from single points in VASP on r²SCAN's structures and spins, at each charge within 0.5 eV of the lowest in r²SCAN. HSE06's and rev-vdW-DF2's formation energies haven't been checked against measurements. HSE06's value rests on elemental Pt, and a hybrid is poorly suited to a metal with partly filled d bands.", "r²SCAN": {"program": "VASP, shifted towards our DFT code", "charge": 0, "energy_eV": 8.79}, "HSE06": {"program": "our DFT code", "charge": 0, "energy_eV": 8.45, "by_charge_with_fermi_level_at_valence_band_top_eV": {"+3": 3.95, "+2": 4.61, "+1": 5.55, "0": 8.45, "−1": 12.86, "−2": 17.79}}, "rev-vdW-DF2": {"program": "VASP, shifted towards our DFT code", "charge": 0, "energy_eV": 8.94}, "agreement": {"on_the_sign": "they agree", "spread_eV": 0.49, "spread_as_percent_of_the_mean_size": 6}}, "explaining_quantities": {"about": "These are for the first supercell, and the charges that came out stable, except those whose energy is only an estimate. Each functional relaxes from the last one's structure, and stops once it's predicted to gain under 8 meV more (16 in r²SCAN, after its first step), so distances may be a few hundredths of an Å off its own minimum, or still the last one's. One k-point can split bonds that should be equal, by as much as 6% for a soft centre in a narrow gap, and so a splitting of that size doesn't show a real distortion. A guest's move off its site may be false too. Orbitals are Kohn–Sham ones at the supercell's one k-point, which misses the band edges, and count from that functional's own valence-band top with no correction for the cell's charge, so they aren't transition levels. The nearest atoms needn't all be bonded.", "host_band_edges_on_r²SCAN's_structure_with_the_mean_potentials_aligned": {"r²SCAN": {"valence_band_top_eV": 0.0, "conduction_band_bottom_eV": 6.2}, "HSE06": {"valence_band_top_eV": -0.86, "conduction_band_bottom_eV": 6.32}}, "host_static_permittivity_in_r²SCAN_principal_values": [8.0, 8.0, 8.0], "r²SCAN": {"moments_and_shares": "within VASP's atomic spheres", "by_charge": {"+3": {"nearest_atoms_Å": {"O": [1.89, 2.05, 2.06, 2.21, 2.21]}, "guest_off_its_site_Å": 0.55, "largest_move_of_a_host_atom_Å": 0.71, "the_cell's_moment_μB": 1, "moment_on_the_guest_μB": 0.38, "highest_filled_orbital": {"eV": 0.17, "percent_on_the_guest": 26}, "lowest_empty_orbital": {"eV": 0.87, "percent_on_the_guest": 42}}, "+2": {"nearest_atoms_Å": {"O": [1.91, 2.04, 2.04]}, "guest_off_its_site_Å": 0.22, "largest_move_of_a_host_atom_Å": 0.2, "the_cell's_moment_μB": 2, "moment_on_the_guest_μB": 1.07, "highest_filled_orbital": {"eV": 0.54, "percent_on_the_guest": 44}, "lowest_empty_orbital": {"eV": 1.42, "percent_on_the_guest": 52}}, "+1": {"no_atom_moved_in_this_functional": true, "nearest_atoms_Å": {"O": [2.02, 2.02, 2.02, 2.02]}, "guest_off_its_site_Å": 0.0, "largest_move_of_a_host_atom_Å": 0.08, "the_cell's_moment_μB": 3, "moment_on_the_guest_μB": 1.75, "highest_filled_orbital": {"eV": 0.83, "percent_on_the_guest": 48}, "lowest_empty_orbital": {"eV": 2.54, "percent_on_the_guest": 67}}, "0": {"nearest_atoms_Å": {"O": [2.03, 2.03, 2.14, 2.14]}, "guest_off_its_site_Å": 0.22, "largest_move_of_a_host_atom_Å": 0.24, "the_cell's_moment_μB": 2, "moment_on_the_guest_μB": 1.33, "highest_filled_orbital": {"eV": 2.44, "percent_on_the_guest": 73}, "lowest_empty_orbital": {"eV": 3.48, "percent_on_the_guest": 76}}, "-1": {"nearest_atoms_Å": {"O": [1.98, 1.98, 2.22, 2.51]}, "guest_off_its_site_Å": 0.54, "largest_move_of_a_host_atom_Å": 0.32, "the_cell's_moment_μB": 1, "moment_on_the_guest_μB": 0.67, "highest_filled_orbital": {"eV": 3.23, "percent_on_the_guest": 77}, "lowest_empty_orbital": {"eV": 4.45, "percent_on_the_guest": 75}}, "-2": {"nearest_atoms_Å": {"O": [2.03, 2.6], "Al": [2.45]}, "guest_off_its_site_Å": 0.82, "largest_move_of_a_host_atom_Å": 0.98, "the_cell's_moment_μB": 0, "highest_filled_orbital": {"eV": 3.01, "percent_on_the_guest": 76}, "lowest_empty_orbital": {"eV": 7.03, "percent_on_the_guest": 11}}}}, "HSE06": {"moments_and_shares": "Hirshfeld's and Voronoi's, in our DFT code", "by_charge": {"+3": {"nearest_atoms_Å": {"O": [1.88, 1.88, 2.03, 2.04, 2.16, 2.16]}, "guest_off_its_site_Å": 0.57, "largest_move_of_a_host_atom_Å": 0.75, "the_cell's_moment_μB": 1, "moment_on_the_guest_μB": 0.43, "highest_filled_orbital": {"eV": 0.08, "percent_on_the_guest": 17}, "lowest_empty_orbital": {"eV": 1.79, "percent_on_the_guest": 39}}, "+2": {"nearest_atoms_Å": {"O": [1.88, 1.88, 2.01, 2.01]}, "guest_off_its_site_Å": 0.21, "largest_move_of_a_host_atom_Å": 0.21, "the_cell's_moment_μB": 2, "moment_on_the_guest_μB": 1.11, "highest_filled_orbital": {"eV": 0.55, "percent_on_the_guest": 35}, "lowest_empty_orbital": {"eV": 2.69, "percent_on_the_guest": 48}}, "+1": {"nearest_atoms_Å": {"O": [2.01, 2.01, 2.01, 2.01]}, "guest_off_its_site_Å": 0.0, "largest_move_of_a_host_atom_Å": 0.07, "the_cell's_moment_μB": 3, "moment_on_the_guest_μB": 1.86, "highest_filled_orbital": {"eV": 0.82, "percent_on_the_guest": 39}, "lowest_empty_orbital": {"eV": 3.84, "percent_on_the_guest": 59}}, "0": {"nearest_atoms_Å": {"O": [2.03, 2.03, 2.11, 2.11]}, "guest_off_its_site_Å": 0.18, "largest_move_of_a_host_atom_Å": 0.22, "the_cell's_moment_μB": 2, "moment_on_the_guest_μB": 1.41, "highest_filled_orbital": {"eV": 2.48, "percent_on_the_guest": 61}, "lowest_empty_orbital": {"eV": 4.92, "percent_on_the_guest": 67}}, "-1": {"nearest_atoms_Å": {"O": [1.97, 1.97, 2.21, 2.5]}, "guest_off_its_site_Å": 0.53, "largest_move_of_a_host_atom_Å": 0.3, "the_cell's_moment_μB": 1, "moment_on_the_guest_μB": 0.69, "highest_filled_orbital": {"eV": 3.41, "percent_on_the_guest": 57}, "lowest_empty_orbital": {"eV": 5.93, "percent_on_the_guest": 61}}, "-2": {"nearest_atoms_Å": {"O": [2.0, 2.59], "Al": [2.46]}, "guest_off_its_site_Å": 0.81, "largest_move_of_a_host_atom_Å": 0.96, "the_cell's_moment_μB": 0, "highest_filled_orbital": {"eV": 3.22, "percent_on_the_guest": 56}, "lowest_empty_orbital": {"eV": 8.05, "percent_on_the_guest": 4}}}}, "DD-RSH-CAM": {"moments_and_shares": "Hirshfeld's and Voronoi's, in our DFT code", "nearest_atoms_of_the_replaced_atom_Å": {"O": [1.95, 1.95, 1.95, 1.95]}, "by_charge": {"+4": {"nearest_atoms_Å": {"O": [1.84, 1.86, 1.99, 2.03, 2.07]}, "guest_off_its_site_Å": 0.71, "largest_move_of_a_host_atom_Å": 0.76, "the_cell's_moment_μB": 2, "moment_on_the_guest_μB": 0.52, "highest_filled_orbital": {"eV": 0.0, "percent_on_the_guest": 9}, "lowest_empty_orbital": {"eV": 3.75, "percent_on_the_guest": 41}}, "+3": {"nearest_atoms_Å": {"O": [1.85, 1.86, 2.01, 2.01, 2.12, 2.13]}, "guest_off_its_site_Å": 0.57, "largest_move_of_a_host_atom_Å": 0.79, "the_cell's_moment_μB": 1, "moment_on_the_guest_μB": 0.5, "highest_filled_orbital": {"eV": 0.08, "percent_on_the_guest": 13}, "lowest_empty_orbital": {"eV": 4.02, "percent_on_the_guest": 44}}, "+1": {"nearest_atoms_Å": {"O": [2.01, 2.01, 2.01, 2.01]}, "guest_off_its_site_Å": 0.0, "largest_move_of_a_host_atom_Å": 0.06, "the_cell's_moment_μB": 3, "moment_on_the_guest_μB": 1.96, "highest_filled_orbital": {"eV": 0.61, "percent_on_the_guest": 32}, "lowest_empty_orbital": {"eV": 6.32, "percent_on_the_guest": 61}}, "0": {"nearest_atoms_Å": {"O": [2.06, 2.06, 2.1, 2.1]}, "guest_off_its_site_Å": 0.14, "largest_move_of_a_host_atom_Å": 0.2, "the_cell's_moment_μB": 2, "moment_on_the_guest_μB": 1.5, "highest_filled_orbital": {"eV": 2.5, "percent_on_the_guest": 59}, "lowest_empty_orbital": {"eV": 7.59, "percent_on_the_guest": 69}}, "-1": {"nearest_atoms_Å": {"O": [1.99, 1.99, 2.21, 2.53]}, "guest_off_its_site_Å": 0.51, "largest_move_of_a_host_atom_Å": 0.29, "the_cell's_moment_μB": 1, "moment_on_the_guest_μB": 0.76, "highest_filled_orbital": {"eV": 3.62, "percent_on_the_guest": 60}, "lowest_empty_orbital": {"eV": 8.71, "percent_on_the_guest": 60}}, "-2": {"nearest_atoms_Å": {"O": [2.01, 2.63], "Al": [2.48]}, "guest_off_its_site_Å": 0.82, "largest_move_of_a_host_atom_Å": 0.93, "the_cell's_moment_μB": 0, "highest_filled_orbital": {"eV": 3.69, "percent_on_the_guest": 53}, "lowest_empty_orbital": {"eV": 10.18, "percent_on_the_guest": 3}}}}}, "structure": {"host": {"relaxed_in": "r²SCAN", "relaxed_by": "our DFT code", "origin_choice": 2, "cell": {"a": 8.085}, "sites": [["Mg", "8a", 0.125, 0.125, 0.125], ["Al", "16d", 0.5, 0.5, 0.5], ["O", "32e", 0.2636, 0.2636, 0.2636]], "starting_structure": "a measured one from the Crystallography Open Database"}, "defect_in_r²SCAN": {"supercell_vectors_Å": [[-8.085, -4.042, 4.042], [-4.042, 4.042, 8.085], [-4.042, 8.085, -4.042]], "the_16_nearest_atoms_from_the_guest_by_charge_Å": {"+3": [["O", -1.31, 1.31, -0.36], ["O", 1.32, -1.31, -0.39], ["O", -1.02, -1.02, 1.46], ["O", 1.01, 1.02, 1.47], ["O", 0.8, 0.8, -1.9], ["O", -0.8, -0.8, -1.9], ["Al", -1.08, 1.06, -2.41], ["Al", 1.08, -1.08, -2.42], ["Mg", 2.09, 2.11, -1.3], ["Mg", -2.12, -2.09, -1.32], ["O", -3.22, -0.86, -0.33], ["O", 0.85, 3.23, -0.34], ["O", 3.23, 0.88, -0.37], ["O", -0.87, -3.23, -0.39], ["Al", -3.19, 1.04, -0.43], ["Al", 3.19, -1.05, -0.45]], "+2": [["O", -1.23, 0.77, -1.23], ["O", 1.23, 0.78, 1.23], ["O", -1.11, -1.28, 1.12], ["O", 1.13, -1.28, -1.11], ["O", 0.87, 2.86, -0.88], ["O", -0.88, 2.86, 0.87], ["Al", -1.03, 2.9, -1.03], ["Al", 1.03, 2.91, 1.03], ["O", -3.14, 0.68, 0.88], ["O", 0.88, 0.68, -3.14], ["O", -0.89, 0.7, 3.16], ["O", 3.16, 0.7, -0.89], ["Mg", -2.04, 1.8, 2.03], ["Mg", 2.02, 1.79, -2.04], ["Al", -1.03, 0.78, -3.14], ["Al", -3.14, 0.78, -1.03]], "+1": [["O", 1.16, 1.17, 1.16], ["O", -1.16, 1.17, -1.16], ["O", 1.17, -1.17, -1.17], ["O", -1.17, -1.17, 1.17], ["O", 3.14, -0.89, 0.89], ["O", 0.9, -0.89, 3.14], ["O", -0.89, -3.14, -0.89], ["O", -3.14, 0.89, 0.9], ["O", 0.9, 0.89, -3.14], ["O", -3.15, -0.9, -0.89], ["O", -0.89, -0.9, -3.15], ["O", -0.9, 0.9, 3.14], ["O", 3.14, 0.9, -0.9], ["O", 0.9, -3.15, 0.9], ["O", 0.89, 3.15, -0.89], ["O", -0.89, 3.15, 0.89]], "0": [["O", 1.29, 0.91, 1.28], ["O", -1.29, 0.9, -1.29], ["O", -1.16, -1.38, 1.16], ["O", 1.16, -1.38, -1.16], ["O", 0.88, 2.89, -0.89], ["O", -0.89, 2.89, 0.88], ["Al", -1.04, 2.82, -1.04], ["Al", 1.04, 2.83, 1.04], ["Mg", -2.01, 1.76, 2.0], ["Mg", 2.0, 1.76, -2.01], ["O", -0.88, 0.68, 3.15], ["O", 3.15, 0.68, -0.88], ["O", 0.88, 0.66, -3.16], ["O", -3.16, 0.66, 0.88], ["Al", 1.06, 0.79, 3.11], ["Al", 3.11, 0.79, 1.05]], "-1": [["O", -1.45, 1.24, -0.55], ["O", 1.23, -1.43, -0.6], ["O", 1.04, 1.06, 1.65], ["O", -1.32, -1.3, 1.69], ["Al", -1.12, 0.93, -2.51], ["Mg", 1.81, 1.82, -1.41], ["Al", 0.95, -1.14, -2.54], ["O", 0.81, 0.79, -2.72], ["O", -0.98, -0.99, -2.61], ["O", 3.07, 0.75, -0.39], ["O", 0.76, 3.1, -0.38], ["Al", 3.02, -1.18, -0.5], ["Al", -1.19, 3.03, -0.49], ["Mg", -2.11, -2.08, -1.45], ["Al", 0.94, -3.22, -0.51], ["Al", -3.23, 0.94, -0.47]], "-2": [["O", -1.33, -0.47, -1.33], ["O", 1.39, 0.48, 1.39], ["Al", -0.71, 2.24, -0.71], ["O", 1.34, -1.97, -1.02], ["O", -1.02, -1.97, 1.34], ["Mg", 1.99, 1.15, -1.72], ["Mg", -1.72, 1.15, 1.99], ["O", 1.2, 2.56, -0.64], ["O", -0.64, 2.56, 1.2], ["Al", 1.26, 2.41, 1.26], ["Al", -0.87, 0.11, -2.96], ["Al", -2.96, 0.11, -0.87], ["O", 1.05, 0.05, -3.06], ["O", -3.06, 0.05, 1.06], ["O", 3.31, 0.13, -0.71], ["O", -0.71, 0.13, 3.31]]}}}, "notes": {"on all the methods": ["Charges from +4 to −2 were calculated, in a supercell of 84 atoms whose images lie 9.9 Å apart. There, at one mean-value k-point, away from Γ, VASP relaxed 113 defect structures with PBEsol, and then, with r²SCAN, the best at each charge that the defect held. A relaxation stops, often at its first step in the second functional, once it is predicted to gain under 4 meV more in the first or 8 meV in the second (16 after its first step), and that gain is counted. One that runs out of steps may have up to 50 meV left. The size correction (after Kumagai and Oba) uses a static permittivity of 8.0. Of the structures in PBEsol, 68 began from random distortions, at charges of +4, +3, +2, +1, 0, −1 and −2, and two of these came to no usable end. Where PBEsol left other forms near the best there, the lowest few were relaxed in r²SCAN too. Last, seven in PBEsol began from the best structure of a nearby charge. That stage, with its finds carried to nearby charges, lowered the first supercell's own state by 0.68 eV at +4, 0.58 eV at +3 and 0.09 eV at −1. Since the first supercell's size can decide between close structures, two more of them, at charges of +2 and +1, were relaxed in r²SCAN in a larger one too. No clearly lower state came of that.", "Only the nearest neighbours are listed, so longer bonds may be left out.", "Every value leaves out spin–orbit coupling, which in r²SCAN hardly changes the host's gap. It is strong in the 5d shell of Pt, so any level or spin that involves that shell is less sure.", "The host was relaxed with its symmetry kept. On a coarser k-mesh that both codes took, VASP's gap with the supercell's PAW files differs from our DFT code's in HSE06 by −0.018 eV (−0.3%), and in DD-RSH-CAM by −0.079 eV (−0.9%). The conduction-band bottom is set by our DFT code's gap, so depths below it from VASP's cells would change by as much against VASP's own.", "DD-RSH-CAM's share of exact exchange comes from the electronic permittivity in r²SCAN, and wasn't made self-consistent. Fitted to the screening in the random-phase approximation on r²SCAN's bands, its inverse range is 1.50 Å⁻¹.", "The search can still miss a lower structure. In 91 settled defects of a random sample, twelve further random starting structures at each charge that they held lowered the least energy at some Fermi level by over 0.1 eV in 11, in r²SCAN's first supercell. The median of those falls was 0.4 eV (17% of the gap), and the largest 1.9 eV. Counting unstable charges too, 27 of 424 states fell by over 0.1 eV. This record's values include no such further random structures.", "At a charge of −1, the stage with random starts replaced the search's earlier state, for a gain of under 0.5 eV. That earlier state didn't go on to any larger supercell or hybrid, where it could be the lower. ", "To scale any error here, 0.1 eV is 1.4% of this crystal's gap in HSE06. The tests and other runs of ours that the methods' notes cite mostly used earlier builds of the programs."], "on r²SCAN": ["Aligned by the mean electrostatic potential, HSE06's valence-band top lies 0.86 eV below r²SCAN's, and its conduction-band bottom 0.11 eV above r²SCAN's, whose gap is 6.20 eV with the supercell's settings. Unless it is said below, a deep level stays put while those edges move, so its depth changes by that edge's shift.", "With r²SCAN, VASP also relaxed the states that are stable or nearly so in a larger supercell, of 182 atoms whose images lie 12.8 Å apart, and corrected them likewise. That changed their energies by +0.28 eV at +3, +0.05 eV at +2, +0.01 eV at +1, −0.03 eV at 0, −0.02 eV at −1 and +0.20 eV at −2. The results include those changes, while the structures and the relaxation that follows a capture are the first cell's. Any other charge takes the change of the nearest one that was repeated. Counting from the valence-band top, the first cell alone gave (+3/+2) at 1.07 eV; (+2/+1) at 1.24 eV; (+1/0) at 3.15 eV; (0/−1) at 4.55 eV; (−1/−2) at 4.72 eV. A still larger cell might move (+3/+2) and (−1/−2) by up to as much again, either way.", "At a charge of +1 the defect can capture an electron from the conduction-band bottom, which frees 4.07 eV. The atoms then move, by 2.9 amu^½ Å in mass-weighted distance, and give 1.03 eV to phonons, so the emission peaks at 3.04 eV. Of that relaxation, 0.45 eV is the correction for the cell's size, mostly for the ions' polarisation beyond it. The motion and its forces are only those within the cell. By the forces that set off that motion, the phonons' mean energy is 86 meV, and so the Huang–Rhys factor is 12. That makes the band 0.70 eV wide at half its height in the cold, and 0.73 eV at 300 K. The two states' parabolas cross 2.2 eV up, which is the classical barrier to capture without light. Any error in HSE06's gap passes into these energies. Stiff modes rule the phonons' mean energy, so the Huang–Rhys factor is a lower bound. This isn't the light of a transition within Pt's own d or f shells, which wasn't calculated. In our tests of an earlier version of this method in GaN, emission peaks were 0.15 to 0.9 eV too low, or 4 to 26% of its gap.", "Where Pt has a partly filled d or f shell, its levels are less sure, since r²SCAN misplaces such a shell.", "O₂ is taken as no richer than at 1000 K and 1 bar, and all else is at 0 K. With the Fermi level less than 0.50 eV above the valence-band top, or less than 0.61 eV below the conduction-band bottom, its energy is below zero, so it would form until it had pushed the Fermi level back.", "At a charge of +4, where it isn't stable, the last carriers may be the band's own, which only so small a cell holds near the defect. The size correction reaches 3.8 eV in the first supercell, so the energy at a charge of +4 and +3 is less sure. The level (+3/+2) lies inside r²SCAN's own valence band, and would leave the gap if it moved with that edge to HSE06's. Its structure at a charge of −2 isn't described here, and may differ by bonds that are broken or made. HSE06 often makes so wide a gap too narrow, by a few tenths of an eV or, in the widest, by over 2 eV, so levels may lie further from one edge or both than is given, and one just inside the true gap may be missed. The edges' error also passes into the formation energies of charged states, and of those with a shallow or localised carrier.", "The chemical potentials rest on energies at 0 K in r²SCAN, by our DFT code, of the elements, the host and any competing phases, each relaxed within its symmetry and searched for lower magnetic states in small cells. Those phases were picked from lists of known and predicted crystals by earlier calculations and learned potentials' estimates, so one may have been missed. Unmeasured cells that seem to be only the host with a little of the guest weren't counted.", "The potentials depend on a compound of which our lists have no measured structure. If it isn't really so stable, the defect would usually cost less."], "on HSE06": ["Our DFT code then relaxed the perfect cell and nine of the defect's structures in HSE06, on the same lattice. The perfect cell's atoms hardly moved. The valence-band top and the gap of 7.18 eV are HSE06's by our DFT code for the crystal's own cell, whose atoms were relaxed likewise, but on a k-mesh and with its symmetry kept. That hardly changed the gap.", "At each structure's end our DFT code searched for a lower electronic state, with the net spin free. The atoms were held in that search, so it can miss a state that is lower only once they have moved. For the states that count it found none more than 0.03 eV lower.", "At a charge of +4 the defect was also relaxed from the structure and spin that it has in DD-RSH-CAM, which gave the state that counts, whose gain on relaxing is from there.", "With r²SCAN, VASP also relaxed the states that are stable or nearly so in a larger supercell, of 182 atoms whose images lie 12.8 Å apart, and corrected them likewise. That changed their energies by +0.28 eV at +3, +0.05 eV at +2, +0.01 eV at +1, −0.03 eV at 0, −0.02 eV at −1 and +0.20 eV at −2. HSE06 wasn't run in that cell, and its energies at those charges are given the same changes. A still larger cell might move a level by up to as much again, either way. Any other charge takes the change of the nearest one that was repeated.", "As the Fermi level rises through the gap, the defect's charge goes from +3 to +2, then +1, then 0, then −1, then −2. (+3/+2) lies 0.66 eV above the valence-band top and 6.52 eV below the conduction-band bottom. (+2/+1) lies 0.94 eV above the valence-band top and 6.25 eV below the conduction-band bottom. (+1/0) lies 2.90 eV above the valence-band top and 4.28 eV below the conduction-band bottom. (0/−1) lies 4.41 eV above the valence-band top and 2.77 eV below the conduction-band bottom. (−1/−2) lies 4.93 eV above the valence-band top and 2.25 eV below the conduction-band bottom.", "Counting from the valence-band top, the study from r²SCAN's energies, in the same gap, has (+3/+2) at 0.84 eV; (+2/+1) at 1.20 eV; (+1/0) at 3.11 eV; (0/−1) at 4.55 eV; (−1/−2) at 4.94 eV.", "The defect's own relaxation in HSE06 gained 0.10 eV at +4, 0.07 eV at +3, 0.04 eV at +2, 0.01 eV at +1, 0.02 eV at 0, 0.02 eV at −1 and 0.02 eV at −2.", "At a charge of +1 the defect can capture an electron from the conduction-band bottom, which frees 4.28 eV. The atoms then move, by 2.4 amu^½ Å in mass-weighted distance, and give 1.07 eV to phonons, so the emission peaks at 3.21 eV. Of that relaxation, 0.45 eV is the correction for the cell's size, mostly for the ions' polarisation beyond it. The motion and its forces are only those within the cell. By the forces that set off that motion, the phonons' mean energy is 90 meV, and so the Huang–Rhys factor is 12. That makes the band 0.73 eV wide at half its height in the cold, and 0.75 eV at 300 K. The two states' parabolas cross 2.4 eV up, which is the classical barrier to capture without light. Any error in HSE06's gap passes into these energies. Stiff modes rule the phonons' mean energy, so the Huang–Rhys factor is a lower bound. This isn't the light of a transition within Pt's own d or f shells, which wasn't calculated. This hybrid's light, as it's calculated here, wasn't checked against measurement.", "Where Pt has a partly filled d or f shell, its levels are less sure, since its starting structures and spins come from semilocal functionals, and a hybrid too can misplace such a shell.", "HSE06 often makes so wide a gap too narrow, by a few tenths of an eV or, in the widest, by over 2 eV, so levels may lie further from one edge or both than is given, and one just inside the true gap may be missed."], "on DD-RSH-CAM": ["Our DFT code then relaxed the perfect cell and eight of the defect's structures in DD-RSH-CAM, on the same lattice. The perfect cell's atoms moved by up to 0.01 Å, which gained 0.05 eV, and the defect's structures were given the same moves beforehand. The valence-band top and the gap of 9.24 eV are DD-RSH-CAM's by our DFT code for the crystal's own cell, whose atoms were relaxed likewise, but on a k-mesh and with its symmetry kept. That narrowed the gap by 0.02 eV. DD-RSH-CAM's share of exact exchange falls from 100% at short range to 34% at long range, which is the inverse of the crystal's electronic permittivity, and is half way between at 0.3 Å.", "At each structure's end our DFT code searched for a lower electronic state, with the net spin free. The atoms were held in that search, so it can miss a state that is lower only once they have moved. For the states that count it found none more than 0.03 eV lower.", "With r²SCAN, VASP also relaxed the states that are stable or nearly so in a larger supercell, of 182 atoms whose images lie 12.8 Å apart, and corrected them likewise. That changed their energies by +0.28 eV at +3, +0.05 eV at +2, +0.01 eV at +1, −0.03 eV at 0, −0.02 eV at −1 and +0.20 eV at −2. DD-RSH-CAM wasn't run in that cell, and its energies at those charges are given the same changes. A still larger cell might move a level by up to as much again, either way. Any other charge takes the change of the nearest one that was repeated.", "As the Fermi level rises through the gap, the defect's charge goes from +4 to +3, then +1, then 0, then −1, then −2. (+4/+3) lies 0.84 eV above the valence-band top and 8.40 eV below the conduction-band bottom. (+3/+1) lies 1.74 eV above the valence-band top and 7.50 eV below the conduction-band bottom. It takes more than one electron at once, but there the charge +2 lies 0.00 eV higher, so near that a negative U isn't shown. (+1/0) lies 4.14 eV above the valence-band top and 5.10 eV below the conduction-band bottom. (0/−1) lies 5.93 eV above the valence-band top and 3.31 eV below the conduction-band bottom. (−1/−2) lies 6.59 eV above the valence-band top and 2.65 eV below the conduction-band bottom.", "Counting from the valence-band top, the study from r²SCAN's energies, in HSE06's gap of 7.2 eV, has (+3/+2) at 0.84 eV; (+2/+1) at 1.20 eV; (+1/0) at 3.11 eV; (0/−1) at 4.55 eV; (−1/−2) at 4.94 eV. That puts (+3/+2) 6.34 eV, (+2/+1) 5.98 eV, (+1/0) 4.07 eV, (0/−1) 2.63 eV and (−1/−2) 2.24 eV below HSE06's conduction-band bottom.", "At a charge of +3, with one unpaired electron and 67% of the atoms' spin on one Pt and one O, it has 6 O at 1.85 to 2.13 Å, where Mg had 4 O at 1.95 Å, and lies 0.6 Å off the site, and 2 O atoms have moved 0.8 Å towards the defect's site. At a charge of +1, with three unpaired electrons and 65% of the atoms' spin on one Pt, it has 4 O at 2.01 Å, where Mg had 4 O at 1.95 Å. At a charge of +4, with two unpaired electrons and 67% of the atoms' spin on one O and one Pt, it has 6 O at 1.84 to 2.07 Å, where Mg had 4 O at 1.95 Å, and lies 0.7 Å off the site, and 2 O atoms have moved 0.7 to 0.8 Å towards the defect's site. At a charge of 0, with two unpaired electrons and 75% of the atoms' spin on one Pt, it has 4 O at 2.06 to 2.10 Å, where Mg had 4 O at 1.95 Å. At a charge of −1, with one unpaired electron and 75% of the atoms' spin on one Pt, it has 3 O at 1.99 to 2.21 Å, where Mg had 4 O at 1.95 Å (of which 1 O is now 2.53 Å away), and lies 0.5 Å off the site.", "The defect's own relaxation in DD-RSH-CAM gained 1.08 eV at +4, 0.22 eV at +3, 0.12 eV at +2, 0.03 eV at +1, 0.05 eV at 0, 0.05 eV at −1 and 0.06 eV at −2.", "At a charge of +1 the defect can capture an electron from the conduction-band bottom, which frees 5.10 eV. The atoms then move, by 2.0 amu^½ Å in mass-weighted distance, and give 1.17 eV to phonons, so the emission peaks at 3.92 eV. Of that relaxation, 0.46 eV is the correction for the cell's size, mostly for the ions' polarisation beyond it. The motion and its forces are only those within the cell. By the forces that set off that motion, the phonons' mean energy is 93 meV, and so the Huang–Rhys factor is 13. That makes the band 0.78 eV wide at half its height in the cold, and 0.80 eV at 300 K. The two states' parabolas cross 3.3 eV up, which is the classical barrier to capture without light. Any error in DD-RSH-CAM's gap passes into these energies. Stiff modes rule the phonons' mean energy, so the Huang–Rhys factor is a lower bound. This isn't the light of a transition within Pt's own d or f shells, which wasn't calculated. This hybrid's light, as it's calculated here, wasn't checked against measurement.", "Where Pt has a partly filled d or f shell, its levels are less sure, since its starting structures and spins come from semilocal functionals, and a hybrid too can misplace such a shell.", "In the study in r²SCAN, the last hole at a charge of +4 is bound hardly more deeply, if at all, than one that traps itself in the perfect crystal, which gains 0.67 eV with its self-interaction avoided. So it may belong or pass to the host, and that charge may not be stable. In our tests on oxides of Zn, Cd or main-group metals, DD-RSH-CAM's gap was usually wider than the measured one, in nine of them by 0.7 eV on average. So this gap may be too wide, and levels may lie nearer one edge or both than is given.", "The search can miss holes that are trapped on separate anions, and the hybrid was given a further start for them only where its notes say so, on one choice of atoms. So a state with several holes may lie lower than any here, by some tenths of an eV or more, which would move or add levels on the valence band's side.", "No charge more positive than +4 was calculated, though it may reach one, so a level may be missing, and the formation energy too high."]}, "run_times": ["HSE06 single point, with a search for lower states, in our DFT code, 2 runs (84 atoms): 163 to 869 s each on 8 vCPUs (AMD EPYC).", "HSE06 relaxation, with a search for lower states, in our DFT code, 11 runs (84 atoms): 75 to 3,147 s each on 8 vCPUs (AMD EPYC, Intel Xeon).", "HSE06 band edges of the host in our DFT code (14 atoms): 12 s on 16 vCPUs (AMD EPYC).", "HSE06 relaxation of the host's own cell in our DFT code (14 atoms): 20 s on 8 vCPUs (AMD EPYC).", "HSE06 band edges of the host in our DFT code (14 atoms): 80 s on 8 vCPUs (Intel Xeon).", "DD-RSH-CAM single point, with a search for lower states, in our DFT code, 2 runs (84 atoms): 335 to 1,874 s each on 8 vCPUs (AMD EPYC, Intel Xeon).", "DD-RSH-CAM relaxation, with a search for lower states, in our DFT code, 10 runs (84 atoms): 305 to 8,853 s each on 8 vCPUs (AMD EPYC, Intel Xeon).", "DD-RSH-CAM band edges of the host in our DFT code (14 atoms): 18 s on 16 vCPUs (AMD EPYC).", "DD-RSH-CAM relaxation of the host's own cell in our DFT code (14 atoms): 108 s on 8 vCPUs (Intel Xeon).", "DD-RSH-CAM band edges of the host in our DFT code (14 atoms): 52 s on 8 vCPUs (AMD EPYC).", "HSE06 single point of a reference in our DFT code, 2 runs (1 to 2 atoms): 17 to 24 s each on 8 vCPUs (AMD EPYC).", "r²SCAN single point, with a search for lower states, in our DFT code, 7 runs (84 atoms): 38 to 246 s each on 8 vCPUs (AMD EPYC, Intel Xeon).", "r²SCAN single point of a reference in our DFT code, 2 runs (1 to 2 atoms): 3 to 4 s each on 8 vCPUs (AMD EPYC).", "G₀W₀ of the host in our DFT code (14 atoms): 21 s on 16 vCPUs (Intel Xeon).", "G₀W₀ of a doped supercell in our DFT code (84 atoms): 459 s on 16 vCPUs (Intel Xeon)."]}